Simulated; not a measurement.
{"formula": "SrYCuTe2S", "space_group": "Cmcm", "property": "effective masses", "method": {"name": "r²SCAN+rVV10 without spin–orbit coupling or phonons, as the bare bands' conductivity masses, averaged over each edge's carriers at 300 K", "program": "The DFT code and BoltzTraP2 26.3.1", "known_error": "In our tests against HSE06 with spin–orbit coupling, r²SCAN's mean masses were 8% off for the electrons of 12 semiconductors and 13% off for the holes of nine, which were mostly too light."}, "notes": ["A carrier's mass is the harmonic mean over directions.", "The distance to the next band is the least at one k-point, among the states within 0.1 eV of the edge.", "Spin–orbit coupling on its heavy atoms can change the masses markedly.", "Coordinates of k are in the reciprocal axes of the conventional cell.", "The remaining notes are on the crystal's structure and ground state.", "r²SCAN+rVV10 puts Cu's and Ag's filled d levels too high, so such a compound's gap is typically 0.6 to 1.1 eV too narrow, and can close.", "With spin–orbit coupling a gap in r²SCAN+rVV10 is usually too narrow, so it needn't be nearer the real one than the gap without."], "structure": {"cell": {"a": 4.191, "b": 14.253, "c": 10.485}, "sites": [["Sr", "4c", 0, 0.2793, 0.25], ["Y", "4a", 0, 0, 0], ["Cu", "4c", 0, 0.5212, 0.25], ["Te", "8f", 0, 0.3538, 0.5656], ["S", "4c", 0, 0.9357, 0.25]], "relaxed_in": "r²SCAN+rVV10", "starting_structure": "a calculated one from the Open Quantum Materials Database"}, "values": {"electron_mass_mₑ": 0.47, "electron_masses_by_direction_mₑ": {"along a": 0.3, "along b": 0.57, "along c": 0.77}, "electron_density_of_states_mass_mₑ": 0.5, "effective_density_of_conduction_states_at_300_K_per_cm3": 8.8e+18, "conduction_bottom_at": "zone-boundary point k = (0, 1, 0)", "distance_to_the_next_conduction_band_eV": 0.54, "hole_mass_mₑ": 0.54, "hole_masses_by_direction_mₑ": {"along a": 0.28, "along b": 0.61, "along c": 2.6}, "hole_density_of_states_mass_mₑ": 0.81, "effective_density_of_valence_states_at_300_K_per_cm3": 1.8e+19, "valence_top_at": "Γ", "distance_to_the_next_valence_band_eV": 0.0}, "ground_state": {"method": "r²SCAN+rVV10", "program": "dft", "energy_above_hull_meV_per_atom": 25, "magnetic_order": "none"}, "run_times": {"this_property": ["r²SCAN+rVV10 single point with band energies, 6 runs (12 atoms, 96 k-points): from 11 s (bands at 42 k-points) to 40 s (bands at 320 k-points) on 16 vCPUs (AMD EPYC), summing to 2.5 min.", "BoltzTraP2, band interpolation and Boltzmann transport (12 atoms, 6 bands, 619 irreducible k-points): 13 s on 4 vCPUs (Intel Xeon).", "Together these used 40 vCPU-minutes."]}}